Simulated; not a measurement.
{"step": "AlH(N(CH3)2)* → Al(N(CH3)2)* + H*", "face": "IrAl(110)", "about": "Part of a network of reactions for the thermal atomic layer deposition of IrAl on itself. The slab was cut from the crystal at rev-vdW-DF2's lattice (a = 3.006 Å), and is 6.5 Å thick, with its lowest 50% of atoms held and Al and Ir outermost. In rev-vdW-DF2 it had the lowest surface energy, by only 1 to 3%, of 8 endings of 5 low-index faces that aren't polar, each in its smallest cell, at chemical potentials midway between those of the film's equilibria with its two neighbouring solids. In rev-vdW-DF2's tests of this slab with Cl, CO and an adatom, a finer k-mesh than the energies' moved an energy of adsorption by up to 0.04 eV (2.2%), a wider cell (where the site was the same) by 0.02 eV (1.0%), and more held layers by 0.08 eV (4.1%), where the percentages are of those energies' mean size.", "method": "Plane-wave PAW DFT in our DFT code. rev-vdW-DF2 made the structures and vibrations, from starts that learned potentials proposed, and r²SCAN+rVV10, optB88-vdW and RPBE are single points on those structures. optB88-vdW is close kin to rev-vdW-DF2, so their agreement shows little, and RPBE has no dispersion, so it binds large fragments too weakly. A star marks what is adsorbed. Each fragment is alone in its cell on a clean face, where a film that grows is crowded and rough. Energies are electronic, with no zero-point energy unless they say so. The slab is Al32Ir32, with its lowest 32 atoms held, in a cell of 1.02 nm² by 25 Å, with a dipole correction. Its k-mesh is 2×2 shifted for structures and 3×3 for energies, which are extrapolated from a Gaussian smearing of 0.2 eV. Each energy had a search for lower electronic states. rev-vdW-DF2's also tested for a magnet, and the other methods have spin only where it found one. Wavenumbers are with the slab held still, so by the reduced mass the stretch of a bond to one of its atoms is too low, by up to about half where that atom is much the lighter. Reactants and products are each at their lowest found, and apart, from runs that aren't among those timed here. Atoms count as bonded within 1.22 times the sum of their covalent radii plus 0.1 Å, and hollows of different stacking aren't told apart.", "search": "The learned potential PET-MAD began 18 scans and 40 guesses with the bonds half made, and refined the lowest, which it also tried at 24 other places. Another learned potential climbed from 32 copies of the lowest tops. DFT tried 1 of the lowest paths, and a lower one may exist. Moves between sites and conformers are taken to be faster than the step. One calculator jumped between all these structures, which is the likely cause of any warning on its trajectory's energy.", "known_errors": ["Against 15 barriers of small molecules on Ru, Rh, Ir and NiAl, derived from measurements (three are those of functionals that match molecular beams, one of them RPBE), the mean absolute error was 0.41 eV (46% of the mean size) in rev-vdW-DF2, 0.50 (55%) in r²SCAN+rVV10, 0.35 (39%) in optB88-vdW and 0.16 (18%) in RPBE. On average rev-vdW-DF2 put the 7 from the gas 0.56 eV (77%) too low, the 5 splittings on the surface 0.29 eV (31%) too low and the 3 recombinations 0.28 eV (22%) too high. In rev-vdW-DF2, 29 differences between them of over 0.2 eV (0.87 on average) were 58% off, and 86% had the right sign. So rev-vdW-DF2 missed our pass mark (0.2 eV and 25%, with differences under 50% off and 85% right in sign). RPBE met it. Trends between faces are barely tested. No measured case had a halogen, a precursor or a large ligand, or was on Mo or a silicide.", "In all 26 whole reactions that were checked against tabulated enthalpies (of metal halides, carbonyls and RuO₄), all four methods put the way from the gaseous precursor to the film too far uphill, by a mean 1.6 to 1.9 eV a molecule (47% to 57% of the mean size). Their spread doesn't show this error, and how it's shared among the steps is unknown.", "A random 162 steps were searched again on PET-MAD alone, about three times as hard and from another seed. In rev-vdW-DF2 its top was over 0.1 eV lower (about 14% of a typical barrier) in 24, and that much higher in 11. Only 10 of the lower ones were converged saddles that lead to the products, and those were at most 0.5 eV lower.", "As a test of the program alone, VASP made r²SCAN+rVV10 single points on the same structures for 1099 steps of smaller fragments without spin. Its barriers differed from our DFT code's by a mean 0.004 eV (0.6% of their mean size), and by at most 0.03."], "outcome": "The top is a saddle that was converged on DFT's forces, with a negative curvature along its mode. DFT relaxations from its two sides gave the structures before and after it. Those could stop at 0.05 eV/Å, so either may be a shelf and no true minimum. The Al–H distance is already 2.09 Å in the minimum before this saddle, as such a bond is stretched in the reactant too.", "top_above_the_reactants_eV": {"rev-vdW-DF2": 0.14, "r²SCAN+rVV10": 0.17, "optB88-vdW": 0.17, "RPBE": 0.15, "range": "0.03 eV, 19% of their mean size (0.03 eV without RPBE)"}, "reaction_energy_eV": {"rev-vdW-DF2": -0.11, "r²SCAN+rVV10": -0.08, "optB88-vdW": -0.12, "RPBE": -0.11, "range": "0.04 eV, 38% of their mean size (0.04 eV without RPBE)", "signs": "agree"}, "rates": {"about": "By transition-state theory, at kT/h over the highest in free energy of the top and the two sides, with no tunnelling, diffusion or count of equivalent paths. Where two fragments meet, a constant is per site, and is to be multiplied by both coverages. The adsorbate's atoms vibrate harmonically on a rigid slab, with imaginary modes and those under 50 cm⁻¹ raised to that, which understates the entropy of what is loosely bound.", "°C": [200, 300, 400], "forward": {"rev-vdW-DF2_zero_point_change_to_the_top_eV": -0.06, "rev-vdW-DF2_prefactor_over_the_top_at_300_°C_per_s": "1.3e+13", "log10_rate_constant_per_s": {"rev-vdW-DF2": [12.2, 12.4, 12.5], "r²SCAN+rVV10": [11.9, 12.2, 12.4], "optB88-vdW": [11.9, 12.2, 12.4], "RPBE": [12.2, 12.4, 12.5], "range": [0.3, 0.2, 0.1], "range_without_RPBE": [0.3, 0.2, 0.1]}}, "backward": {"rev-vdW-DF2_zero_point_change_to_the_top_eV": -0.05, "rev-vdW-DF2_prefactor_over_the_top_at_300_°C_per_s": "5.8e+12", "log10_rate_constant_per_s": {"rev-vdW-DF2": [10.5, 11.0, 11.3], "r²SCAN+rVV10": [10.6, 11.0, 11.3], "optB88-vdW": [10.2, 10.7, 11.1], "RPBE": [10.6, 11.0, 11.3], "range": [0.4, 0.3, 0.2], "range_without_RPBE": [0.4, 0.3, 0.2]}}}, "in_rev-vdW-DF2": {"apart": {"AlH(N(CH3)2)*": "Al to 2 Al and 2 Ir; H to 1 Ir", "Al(N(CH3)2)*": "Al to 2 Al and 2 Ir", "H*": "H to 1 Ir"}, "along_the_path": {"before": {"eV_against_the_top_on_the_structures_mesh": -0.16, "parting_Al1–H11_Å": 2.09, "bonded": "Al to 2 Al and 2 Ir; H to 1 Ir"}, "top": {"eV_against_the_top_on_the_structures_mesh": 0.0, "parting_Al1–H11_Å": 2.94, "bonded": "Al to 2 Al and 2 Ir; H to 1 Ir"}, "after": {"eV_against_the_top_on_the_structures_mesh": -0.02, "parting_Al1–H11_Å": 3.19, "bonded": "Al to 2 Al and 2 Ir; H to 2 Ir"}}, "at_the_top": {"bonds_to_the_slab_Å": {"Al1–Ir(s)": [2.43, 2.48], "Al1–Al(s)": [2.89, 2.9], "H11–Ir(s)": [1.69]}, "own_bonds_Å": {"Al1–N6": 1.78, "C2–N6": 1.45, "N6–C7": 1.46}, "bader_charge_e": 1.11, "bader_charges_e": {"Al1": 1.99, "C2": 0.35, "N6": -1.43, "C7": 0.35}, "work_function_eV": {"clean": 5.22, "with_it": 4.61}, "d_band_centre_of_the_bonded_atoms_when_clean_eV": -1.69, "largest_move_of_a_slab_atom_Å": 0.18, "wavenumbers_cm-1": "371i 27 48 55 133 153 170 185 204 236 275 285 384 666 979 1053 1076 1123 1155 1264 1398 1421 1423 1431 1449 1469 1649 2872 2877 2906 2915 2985 2989", "structure_Å": "Al1 0.00 0.00 1.81; C2 -0.70 -1.09 4.35; H3 0.02 -1.62 5.00; H4 -1.17 -1.83 3.69; H5 -1.49 -0.67 5.00; N6 -0.04 -0.05 3.58; C7 0.60 0.96 4.41; H8 -0.14 1.46 5.07; H9 1.08 1.73 3.79; H10 1.38 0.51 5.06; H11 -1.76 -2.25 1.09; Al(s) -1.84 1.22 -0.08; Al(s) 1.75 -1.33 -0.08; Ir(s) 0.81 1.15 -0.17; Ir(s) -0.94 -1.33 -0.07"}}, "doubts": ["Some of these results are doubtful; see the notes after them."], "notes_on_the_results": {"doubts": ["AlH(N(CH3)2)* is 0.31 eV higher in rev-vdW-DF2 in the lowest pose found with no bond past the usual limit."]}, "run_times": ["a search for a fragment's poses with the learned potential PET-MAD (75 atoms): 537 s on 16 vCPUs (AMD EPYC).", "a search for a step's saddles with the learned potential PET-MAD (75 atoms): 1,143 s on 16 vCPUs (AMD EPYC).", "rev-vdW-DF2 search for a saddle and its ends in our DFT code, with the learned potential PET-MAD choosing the steps, 2 runs (75 atoms): 147 to 207 s each on 16 vCPUs (AMD EPYC).", "rev-vdW-DF2 relaxation of a slab in our DFT code (64 atoms): 18 s on 16 vCPUs (AMD EPYC).", "rev-vdW-DF2 single point on a slab in our DFT code, with a search for lower electronic states, 3 runs (64 to 75 atoms): 13 to 461 s each on 16 vCPUs (AMD EPYC, Intel Xeon).", "r²SCAN+rVV10 single point on a slab in our DFT code, with a search for lower electronic states, 2 runs (64 to 75 atoms): 79 to 136 s each on 16 vCPUs (AMD EPYC, Intel Xeon).", "optB88-vdW single point on a slab in our DFT code, with a search for lower electronic states, 2 runs (64 to 75 atoms): 30 to 71 s each on 16 vCPUs (AMD EPYC, Intel Xeon).", "RPBE single point on a slab in our DFT code, with a search for lower electronic states, 2 runs (64 to 75 atoms): 19 to 25 s each on 16 vCPUs (AMD EPYC).", "searches for saddles and their ends with a learned potential, and not DFT (75 atoms): 6 s on one shared H100.", "rev-vdW-DF2 force constants of an adsorbate by finite differences in our DFT code, 2 runs (75 atoms): 355 to 848 s each on 16 vCPUs (AMD EPYC, Intel Xeon)."]}